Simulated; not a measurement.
{"formula": "LaCuGaAl", "space_group": "R3m", "property": "Bader charges", "method": {"name": "r²SCAN, with Bader's analysis of the density", "program": "our DFT code", "known_error": "In our tests on over 100 crystals, our DFT code's and VASP's mean charges of an element differed by 0.01 e in the median, and by about 0.3 e at most, in perchlorates, where our DFT code's match a calculation with all the electrons."}, "notes": ["A Bader charge is not an oxidation state: in a salt it's usually smaller, and in an alloy it also counts how the atoms share the space.", "Our own script averages the atoms' charges, and gives any maximum of the density on a bond between two like atoms of a non-metal or metalloid to those atoms.", "Electrons between the atoms, as in an electride, count as an atom's unless the density has a maximum there."], "structure": {"cell": {"a": 4.185, "c": 16.723}, "sites": [["La", "3a", 0, 0, 0], ["Cu", "3a", 0, 0, 0.5005], ["Ga", "3a", 0, 0, 0.2087], ["Al", "3a", 0, 0, 0.7968]], "relaxed_in": "r²SCAN", "starting_structure": "a calculated one from the Alexandria database"}, "values": {"mean_charges_e": {"La": 1.39, "Cu": -1.2, "Ga": -0.76, "Al": 0.57}, "mean_basin_volumes_Å3": {"La": 25.1, "Cu": 21.1, "Ga": 22.1, "Al": 16.3}}, "ground_state": {"method": "r²SCAN", "program": "our DFT code", "energy_above_hull_meV_per_atom": 102, "magnetic_order": "none"}, "run_times": {"this_property": ["Our DFT code, r²SCAN single point with Bader charges (4 atoms, 2,560 k-points): 31 s on 4 vCPUs (AMD EPYC)."]}}